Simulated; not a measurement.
{"compound": "Fe3(acac)2(hfac)5", "formula": "C35H19F30Fe3O14", "g_per_mol": 1401.0, "ligands_with_charges_guessed_from_their_bond_lengths": {"acac": "CC(=O)C=C(C)[O-], bound by 2 O to 3 metal atoms", "hfac": "FC(F)(F)C(=O)C=C([O-])C(F)(F)F, bound by 2 O"}, "crystal": "The start is a measured structure (at 100 K, Lieberman et al., 2015, doi:10.1039/C4SC04002C; COD 1518764). Some of its sites were disordered, and only one of each was kept. As it's used here, it's in C2/c and is made of molecules, with 2 C35H19F30Fe3O14 in a primitive cell.", "method": "Plane-wave PAW DFT in VASP 6.6.1, at 520 eV, without spin–orbit coupling. rev-vdW-DF2 relaxed the crystal, with its cell and in its starting symmetry unless a mode at Γ proved clearly unstable, and the free molecule. r²SCAN-D4, r²SCAN+rVV10 and, in all but the dearest crystals, PBE0-D4 are single points on those structures. The compound is taken to stay this crystal and to evaporate whole: melting, other crystal forms, the loss of a ligand and decomposition weren't calculated, so a value doesn't show that it can be sublimed. Each molecule is in a cube that keeps it over 9 Å from its images, with a dipole correction. The crystal's k-mesh is 2×2×1 for its energies, in a primitive cell of 12.4×12.4×17.6 Å, and repeats over at least 10.5 Å for its relaxation. This crystal has no PBE0-D4, as it would probably have taken over 10 hours on the one machine of 32 CPUs that a run has. No larger or smaller molecule was tried in the vapour. Its vibrations weren't calculated, so it has no vapour pressure, and the crystal's stability is untested.", "known_errors": ["In a check against measurements, rev-vdW-DF2 met our marks for enthalpies and temperatures, but missed our mark for changes between like compounds. They're mostly halides, carbonyls, cyclopentadienyls and β-diketonates, with no amide or alkoxide. Some vibrations, single points and gases' shapes were redone after its first scores.", "On 69 measured crystals the enthalpy's mean error was 13% in rev-vdW-DF2, 13% in r²SCAN-D4, 19% in r²SCAN+rVV10 and 11% in PBE0-D4, with biases of +8%, +3%, +17% and +3%. Part of that is the measurements', as two of one compound differ by 13% on average, in the 39 that have several. In rev-vdW-DF2 the change between 92 like pairs was off by 14 kJ/mol (81% of its mean size), with the right sign in 40 of the 53 changes of 10 kJ/mol or more.", "On 29, the kelvins at which a measured pressure is reached were off by 8%, 12%, 8% and 12%, in that order of methods, and the pressures by a mean 1.0, 1.6, 1.0 and 1.7 powers of ten. For the 16 metal-organics, hypothetical packings included, log10 of the calculated pressure over the measured one averaged +1.2, +1.9, +0.1 and +2.4, and 9 M(acac)3's entropies of sublimation were 12 to 20% too high, which r²SCAN+rVV10's high enthalpies offset.", "Hypothetical packings were off by 24% in 25 enthalpies and 15% in 6 temperatures, in rev-vdW-DF2. The worst temperature, ZrBr4's, was off by -44%.", "A second DFT program, our DFT code, repeated 44 early crystals' static energies on the same structures. It differed by a mean 1.5% in r²SCAN+rVV10, but was always lower in rev-vdW-DF2: by 4 to 7% for compounds with carbon, and by up to 18% for halides.", "In small crystals, 680 eV (six tested) or finer grids (five) moved the static energies by 0.6% at most. Another 3 Å on the least vacuum and the mesh's least repeat (eleven) moved them by up to 0.3%, or 2% in SbI3. A larger cell for the vibrations moved six crystals' entropies by up to 1.6%, and their lowest optical modes by up to 7%, but in 39 whose first cell had forces of over 0.04 eV/Å it moved the entropy by up to 6%, and in 17 of those a low mode by 10 to 58%. ", "For a random 30 early molecules of over 35 atoms, a longer search of the gas's shapes, from another seed, gained at most 0.6 kJ/mol (0.3% of the static energy). "], "spin": {"net_unpaired_electrons": "13", "about": "The lowest that a first search found in r²SCAN, for the molecule in its starting shape. It's held in both phases, with the crystal's molecules parallel. The others may differ in a metal's own spin, and so needn't be a ladder of couplings. A second search started with some metals' moments reversed or lowered, and the others are the lowest from both.", "others_in_kJ_per_mol_above_it": {"5 (partly opposed)": 5, "3 (partly opposed)": 12, "11": 90, "7 (partly opposed)": 100, "1 (partly opposed)": 101, "9": 102, "15": 158}}, "sublimation": [{"change": "Fe3(acac)2(hfac)5, crystal → Fe3(acac)2(hfac)5, gas", "static_energy_kJ_per_mol": {"rev-vdW-DF2": 184.3, "r²SCAN-D4": 179.4, "r²SCAN+rVV10": 223.5, "range": "44.1 kJ/mol, 23% of their mean size"}, "enthalpy_at_298_K_kJ_per_mol_guessed_as_2RT_less": {"rev-vdW-DF2": 179.3, "r²SCAN-D4": 174.5, "r²SCAN+rVV10": 218.5, "range": "44.0 kJ/mol, 23% of their mean size"}}], "parts_of_the_first_static_energy_kJ_per_mol": {"parting_the_rigid_molecules_in_rev-vdW-DF2": 190.5, "their_relaxing_in_the_gas_in_rev-vdW-DF2": -6.3, "the_D4_term_of_r²SCAN-D4": 118.8}, "in_rev-vdW-DF2": {"mean_bonds_Å": {"measured": {"Fe–O": 2.071}, "relaxed_crystal": {"Fe–O": 2.054}, "gas": {"Fe–O": 2.054}}, "crystal": {"density_g_per_cm3": 1.88, "short_contacts_between_molecules_Å": {"F···H": 2.51, "F···C": 3.12, "F···F": 2.89, "Fe···F": 4.18}, "space_group": "C2/c", "hall_symbol": "-C 2yc", "cell_Å_and_degrees": [20.78, 13.508, 17.647, 90.0, 92.089, 90.0], "fractional_sites": "Fe 0.3809 0.8156 0.1973; Fe 0.5000 0.6805 0.2500; F 0.8240 0.1084 0.0004; F 0.7710 0.0216 0.0831; F 0.7194 0.1271 0.0076; F 0.1744 0.8615 0.2996; F 0.1743 0.9576 0.1992; F 0.6216 0.3163 0.1951; F 0.3528 0.1914 0.0998; F 0.3907 0.0828 0.0200; F 0.2906 0.0720 0.0553; F 0.4807 0.0000 0.3896; F 0.3842 0.0654 0.3949; F 0.4614 0.1464 0.3395; F 0.4625 0.3203 0.1225; F 0.5219 0.4281 0.0632; F 0.9178 0.9527 0.0713; O 0.3450 0.7094 0.1282; O 0.2894 0.8419 0.2284; O 0.3707 0.9335 0.1278; O 0.4177 0.9106 0.2760; O 0.4813 0.5710 0.1745; O 0.4729 0.7717 0.1608; O 0.5917 0.7086 0.2167; C 0.5627 0.7351 0.0867; C 0.7318 0.2380 0.1395; C 0.3944 0.0656 0.2147; C 0.5000 0.4262 0.2500; C 0.4989 0.7661 0.0949; C 0.6072 0.7137 0.1456; C 0.7862 0.1930 0.1098; C 0.2377 0.8103 0.1960; C 0.3735 0.0249 0.1451; C 0.4152 0.0046 0.2749; C 0.4845 0.4776 0.1831; C 0.4585 0.7939 0.0266; C 0.6766 0.6981 0.1292; C 0.7751 0.1120 0.0493; C 0.1765 0.8613 0.2227; C 0.3517 0.0939 0.0800; C 0.4361 0.0544 0.3501; C 0.4711 0.4190 0.1095; H 0.5803 0.7338 0.0293; H 0.6843 0.2177 0.1168; H 0.3956 0.1456 0.2216; H 0.5000 0.3458 0.2500; H 0.4204 0.7375 0.0182; H 0.4341 0.8650 0.0356; H 0.4872 0.7973 0.9759; H 0.7027 0.7688 0.1371; H 0.1823 0.1734 0.0705; H 0.1984 0.1438 0.1689"}, "gas": {"Fe3(acac)2(hfac)5": {"search": "The learned potential OrbMol-v2 relaxed 24 shaken starts, with any groups turned, and no other isomer tried. DFT relaxed the shape that it has in the crystal's start, and the potential's lowest. The first ended lower, by 0.9 kJ/mol.", "ligand_atoms_at_bonding_distance": "Fe has 6 O (×3)", "dipole_D_in_r²SCAN": 2.53, "structure_Å": "Fe 1.827 1.612 -1.006; Fe -1.816 -1.119 1.510; Fe 0.083 -1.066 -1.057; F 5.642 -0.412 -2.697; F 4.371 -0.532 -4.486; F 5.972 0.968 -4.372; F 1.649 5.134 -4.185; F 3.035 5.833 -2.629; F 3.813 5.149 -4.567; F 3.220 4.853 3.060; F 4.411 3.049 2.667; F 4.487 4.741 1.267; F -2.220 2.984 0.898; F -1.527 4.804 -0.115; F -1.383 4.641 2.073; F -5.484 -2.860 -0.679; F -4.203 -4.645 -0.753; F -5.866 -4.541 0.681; F -1.832 -4.293 5.088; F -3.209 -2.680 5.670; F -4.003 -4.613 4.989; F -3.707 2.792 4.690; F -4.694 2.408 2.765; F -4.861 0.944 4.395; F 1.988 1.050 3.140; F 1.263 -0.053 4.893; F 0.977 2.124 4.769; F 2.631 -4.723 -4.119; F 2.900 -4.790 -1.938; F 3.753 -3.134 -3.101; F -2.013 -4.216 -4.924; F -2.526 -2.078 -4.853; F -3.286 -3.444 -3.309; O 3.287 0.769 -2.099; O 2.053 3.255 -2.160; O 2.901 2.517 0.434; O 0.186 2.400 -0.136; O -3.163 -2.283 0.587; O -2.087 -2.287 3.144; O -3.040 0.243 2.340; O -0.296 -0.146 2.403; O 1.490 -2.265 -1.865; O -1.193 -1.966 -2.330; O 1.672 -0.256 -0.004; O -0.172 -2.214 0.620; O 0.309 0.617 -2.202; O -1.612 -0.112 -0.354; C 2.106 -2.181 1.308; C -2.004 1.167 -2.309; C 3.910 2.599 -3.517; C 1.209 3.861 1.462; C -3.912 -3.646 2.411; C -1.516 1.367 3.803; C 0.237 -3.488 -3.492; C 2.498 -0.980 0.694; C 0.820 -2.724 1.305; C -0.690 1.241 -2.772; C -2.432 0.536 -1.130; C 3.998 1.296 -3.017; C 2.939 3.490 -3.042; C 2.518 3.405 1.261; C 0.143 3.335 0.728; C -3.916 -3.178 1.093; C -2.993 -3.156 3.346; C -2.775 1.085 3.257; C -0.372 0.709 3.344; C 1.386 -3.159 -2.764; C -0.976 -2.845 -3.225; C 3.907 -0.504 0.817; C 0.504 -3.934 2.127; C -0.354 2.087 -3.961; C -3.872 0.579 -0.741; C 5.015 0.328 -3.646; C 2.871 4.914 -3.616; C 3.664 4.021 2.080; C -1.257 3.946 0.910; C -4.885 -3.812 0.082; C -3.021 -3.695 4.786; C -4.015 1.822 3.788; C 0.972 0.973 4.044; C 2.683 -3.955 -2.998; C -2.212 -3.164 -4.085; H 2.866 -2.712 1.879; H -2.763 1.693 -2.887; H 4.602 2.923 -4.289; H 1.022 4.640 2.197; H -4.631 -4.403 2.711; H -1.431 2.104 4.597; H 0.287 -4.250 -4.265; H 4.370 -0.527 -0.184; H 3.930 0.544 1.151; H 4.488 -1.130 1.504; H 0.023 -3.614 3.067; H 1.409 -4.501 2.378; H -0.210 -4.577 1.593; H -0.012 3.076 -3.613; H -1.227 2.235 -4.609; H 0.469 1.632 -4.531; H -4.280 -0.445 -0.805; H -4.448 1.243 -1.395; H -3.978 0.896 0.307"}}}, "run_times": ["r²SCAN single point on a molecule, to choose its spin, in VASP, 17 runs (101 atoms): 506 to 6,271 s each on 32 vCPUs (AMD EPYC, Intel Xeon).", "rev-vdW-DF2 relaxation of a crystal and its cell in VASP (202 atoms): 8,548 s on 32 vCPUs (AMD EPYC).", "single points on a crystal, up to r²SCAN+rVV10, in VASP (202 atoms): 16,203 s on 32 vCPUs (Intel Xeon).", "rev-vdW-DF2 single point on a molecule in its crystal's shape, in VASP (101 atoms): 3,052 s on 32 vCPUs (AMD EPYC).", "a search of a molecule's shapes, with the learned potential OrbMol-v2 (101 atoms): 340 s on 8 vCPUs (AMD EPYC).", "rev-vdW-DF2 relaxation of a molecule in VASP, 2 runs (101 atoms): 13,357 to 13,619 s each on 32 vCPUs (AMD EPYC, Intel Xeon).", "single points on a molecule, up to r²SCAN+rVV10, in VASP (101 atoms): 7,229 s on 32 vCPUs (AMD EPYC).", "single points on a molecule, up to PBE0, in VASP (101 atoms): 10,635 s on 32 vCPUs (Intel Xeon)."]}